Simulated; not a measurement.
{"series": "cyclo[CH(SiI2)CHCHCHCH]*, on the clean faces of conductors", "what_changes": "the face", "about": "These values are gathered from the members' own records, and the series may have further members that aren't given here. A pair of members is compared in the methods that have both. The methods disagree on it if two put it in opposite orders, each by more than any stated margin, and it's otherwise too close to tell if one is within that margin. Signs are counted likewise. A percentage is null where the mean size is within the margin. Agreement between methods doesn't show that they're right.", "quantities": [{"quantity": "the energy of 2 HI(g) + SiH4(g) + 5 CH4(g) → cyclo[CH(SiI2)CHCHCHCH]* + 10.5 H2(g), in eV", "methods_and_checks": ["Plane-wave PAW DFT. rev-vdW-DF2 made the structures and vibrations, from starts that learned potentials proposed, and r²SCAN+rVV10, optB88-vdW and RPBE are single points on those structures. optB88-vdW is close kin to rev-vdW-DF2, so their agreement shows little, and RPBE has no dispersion, so it binds large fragments too weakly. A star marks what is adsorbed. Each fragment is alone in its cell on a clean face, where a film that grows is crowded and rough. Energies are electronic, with no zero-point energy unless they say so. Against 9 binding energies of H, O and small molecules on Ru, Rh and Ir, derived from measurements, the mean absolute error was 0.33 eV (29% of the mean size) in rev-vdW-DF2, 0.49 (43%) in r²SCAN+rVV10, 0.33 (29%) in optB88-vdW and 0.29 (25%) in RPBE. In rev-vdW-DF2, all of them were too strong. RPBE's error is mostly that of NH₃ and two alkanes, which it binds too weakly or not at all. In rev-vdW-DF2, 7 differences between them of over 0.2 eV (0.61 on average) were 25% off, and 100% had the right sign. So rev-vdW-DF2 missed our pass mark (0.2 eV and 25%, with differences under 50% off and 85% right in sign). Trends between faces are barely tested. No measured case had a halogen, a precursor or a large ligand, or was on Mo or a compound."], "members": [{"member": "C49-TiSi₂(021)", "note": "In DFT 1 of its 5 starts didn't stay whole, and the lowest of those became cyclo[CH(SiI)CHCHCHCH]* + I*, so this minimum may be a high and short-lived one, whose energy is no guide to how strongly the face binds it.", "rev-vdW-DF2": 3.01, "r²SCAN+rVV10": 3.66, "optB88-vdW": 3.09, "RPBE": 5.84}, {"member": "C54-TiSi₂(111)", "rev-vdW-DF2": 3.12, "r²SCAN+rVV10": 3.97, "optB88-vdW": 3.03, "RPBE": 5.55}, {"member": "C54-TiSi₂(131)", "note": "In DFT 1 of its 5 starts didn't stay whole, and the lowest of those became cyclo[CH(Si)CHCHCHCH]* + 2 I*, so this minimum may be a high and short-lived one, whose energy is no guide to how strongly the face binds it.", "rev-vdW-DF2": 1.34, "r²SCAN+rVV10": 2.04, "optB88-vdW": 1.36, "RPBE": 4.29}, {"member": "CoSi(100)", "note": "It is 0.48 eV higher in rev-vdW-DF2 in the lowest pose found with no bond past the usual limit.", "rev-vdW-DF2": 1.01, "r²SCAN+rVV10": 1.43, "optB88-vdW": 1.23, "RPBE": 4.09}, {"member": "CsCl-type RuSi(110)", "rev-vdW-DF2": 1.78, "r²SCAN+rVV10": 2.38, "optB88-vdW": 1.9, "RPBE": 4.79}, {"member": "HfSi(210)", "rev-vdW-DF2": 1.55, "r²SCAN+rVV10": 2.29, "optB88-vdW": 1.43, "RPBE": 4.24}, {"member": "IrSi(011)", "note": "In DFT 1 of its 5 starts didn't stay whole, and the lowest of those became cyclo[CH(SiI)CHCHCHCH]* + I*, so this minimum may be a high and short-lived one, whose energy is no guide to how strongly the face binds it.", "rev-vdW-DF2": 1.1, "r²SCAN+rVV10": 1.4, "optB88-vdW": 1.26, "RPBE": 4.21}, {"member": "MnP-type RhSi(011)", "rev-vdW-DF2": 1.15, "r²SCAN+rVV10": 1.6, "optB88-vdW": 1.22, "RPBE": 4.21}, {"member": "Mo₃Si(110)", "rev-vdW-DF2": 1.86, "r²SCAN+rVV10": 2.61, "optB88-vdW": 1.92, "RPBE": 4.72}, {"member": "Mo₅Si₃(110)", "note": "In DFT 1 of its 5 starts didn't stay whole, and the lowest of those became cyclo[CH(SiI)CHCHCHCH]* + I*, so this minimum may be a high and short-lived one, whose energy is no guide to how strongly the face binds it.", "rev-vdW-DF2": 2.04, "r²SCAN+rVV10": 2.7, "optB88-vdW": 2.01, "RPBE": 4.71}, {"member": "NbSi₂(10-12)", "note": "It is 0.14 eV higher in rev-vdW-DF2 in the lowest pose found with no bond past the usual limit. In DFT 1 of its 3 starts didn't stay whole, and the lowest of those became cyclo[CH(SiI)CHCHCHCH]* + I*, so this minimum may be a high and short-lived one, whose energy is no guide to how strongly the face binds it.", "rev-vdW-DF2": 2.15, "r²SCAN+rVV10": 2.85, "optB88-vdW": 2.32, "RPBE": 5.15}, {"member": "NiSi(010)", "rev-vdW-DF2": 1.22, "r²SCAN+rVV10": 1.53, "optB88-vdW": 1.3, "RPBE": 4.2}, {"member": "NiSi(111)", "rev-vdW-DF2": 1.78, "r²SCAN+rVV10": 2.23, "optB88-vdW": 1.8, "RPBE": 4.58}, {"member": "NiSi₂(111)", "rev-vdW-DF2": 2.52, "r²SCAN+rVV10": 3.02, "optB88-vdW": 2.37, "RPBE": 5.03}, {"member": "PtSi(011)", "rev-vdW-DF2": 1.84, "r²SCAN+rVV10": 2.21, "optB88-vdW": 1.8, "RPBE": 4.62}, {"member": "ScSi(010)", "note": "In DFT 1 of its 5 starts didn't stay whole, and the lowest of those became cyclo[CH(Si)CHCHCHCH]* + 2 I*, so this minimum may be a high and short-lived one, whose energy is no guide to how strongly the face binds it.", "rev-vdW-DF2": 1.6, "r²SCAN+rVV10": 2.37, "optB88-vdW": 1.36, "RPBE": 4.22}, {"member": "TaSi₂(10-12)", "note": "In DFT 5 of its 6 starts didn't stay whole, and the lowest of those became cyclo[CH(SiI)CHCHCHCH]* + I*, so this minimum may be a high and short-lived one, whose energy is no guide to how strongly the face binds it.", "rev-vdW-DF2": 2.36, "r²SCAN+rVV10": 3.01, "optB88-vdW": 2.42, "RPBE": 5.21}, {"member": "TiSi(210)", "note": "In DFT 1 of its 5 starts didn't stay whole, and the lowest of those became cyclo[CH(SiI)CHCHCHCH]* + I*, so this minimum may be a high and short-lived one, whose energy is no guide to how strongly the face binds it.", "rev-vdW-DF2": 1.88, "r²SCAN+rVV10": 2.74, "optB88-vdW": 1.9, "RPBE": 4.98}, {"member": "Ti₅Si₃(0001)", "note": "It moves an atom of the slab by 0.95 Å, so it doesn't simply lie on the face as that was cut. It has no spin in r²SCAN+rVV10, which would make the slab a stronger magnet. Its energy includes rev-vdW-DF2's change with spin less the clean slab's, of -0.01 eV. It had the program's warning on its electronic state: unconfirmed state.", "rev-vdW-DF2": 1.21, "r²SCAN+rVV10": 1.93, "optB88-vdW": 1.25, "RPBE": 4.11}, {"member": "ZrSi₂(021)", "note": "In DFT 1 of its 5 starts didn't stay whole, and the lowest of those became cyclo[CH(SiI)CHCHCHCH]* + I*, so this minimum may be a high and short-lived one, whose energy is no guide to how strongly the face binds it.", "rev-vdW-DF2": 2.9, "r²SCAN+rVV10": 3.6, "optB88-vdW": 2.9, "RPBE": 5.76}, {"member": "hexagonal MoSi₂(10-11)", "note": "It moves an atom of the slab by 0.85 Å, so it doesn't simply lie on the face as that was cut. In DFT 3 of its 6 starts didn't stay whole, and the lowest of those became cyclo[CH(SiI)CHCHCHCH]* + I*, so this minimum may be a high and short-lived one, whose energy is no guide to how strongly the face binds it.", "rev-vdW-DF2": 2.61, "r²SCAN+rVV10": 3.12, "optB88-vdW": 2.62, "RPBE": 5.47}, {"member": "tetragonal MoSi₂(110)", "note": "In DFT 1 of its 5 starts didn't stay whole, and the lowest of those became cyclo[CH(SiI)CHCHCHCH]* + I*, so this minimum may be a high and short-lived one, whose energy is no guide to how strongly the face binds it.", "rev-vdW-DF2": 1.06, "r²SCAN+rVV10": 1.76, "optB88-vdW": 1.16, "RPBE": 4.07}, {"member": "tetragonal MoSi₂(112)", "note": "It moves an atom of the slab by 0.99 Å, so it doesn't simply lie on the face as that was cut.", "rev-vdW-DF2": 1.88, "r²SCAN+rVV10": 2.51, "optB88-vdW": 1.87, "RPBE": 4.68}, {"member": "δ-Ni₂Si(100)", "rev-vdW-DF2": 0.73, "r²SCAN+rVV10": 1.05, "optB88-vdW": 0.93, "RPBE": 3.63}], "agreement": {"margin": 0.05, "all methods but RPBE": {"on_each_member's_sign": {"agree": 24, "disagree": 0}, "on_each_pair's_order": {"agree": 240, "disagree": 12, "too_close_to_tell": 24}}, "all methods": {"on_each_member's_sign": {"agree": 24, "disagree": 0}, "on_each_pair's_order": {"agree": 227, "disagree": 23, "too_close_to_tell": 26}}, "r²SCAN+rVV10 against rev-vdW-DF2": {"on_each_member's_sign": {"agree": 24, "disagree": 0}, "on_each_pair's_order": {"agree": 251, "disagree": 8, "too_close_to_tell": 17}, "mean_difference": 0.596, "mean_absolute_difference_as_percent_of_the_mean_size": 32.7, "mean_absolute_difference_in_changes_between_members_as_percent_of_their_mean_size": 25.3}, "optB88-vdW against rev-vdW-DF2": {"on_each_member's_sign": {"agree": 24, "disagree": 0}, "on_each_pair's_order": {"agree": 249, "disagree": 2, "too_close_to_tell": 25}, "mean_difference": 0.0312, "mean_absolute_difference_as_percent_of_the_mean_size": 4.8, "mean_absolute_difference_in_changes_between_members_as_percent_of_their_mean_size": 16.0}, "RPBE against rev-vdW-DF2": {"on_each_member's_sign": {"agree": 24, "disagree": 0}, "on_each_pair's_order": {"agree": 237, "disagree": 12, "too_close_to_tell": 27}, "mean_difference": 2.86, "mean_absolute_difference_as_percent_of_the_mean_size": 157.1, "mean_absolute_difference_in_changes_between_members_as_percent_of_their_mean_size": 26.3}}}]}